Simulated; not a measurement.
{"formula": "GaS", "space_group": "Pnnm", "property": "spin–orbit splittings at the band edges", "method": {"name": "r²SCAN with spin–orbit coupling", "program": "dft", "known_error": "In our tests on 11 semiconductors with no atom heavier than tellurium, r²SCAN's split-off energies were typically 5% under the measured ones (in Carrier and Wei, arXiv:cond-mat/0403409), while its gaps are usually too narrow, and its spin splittings have had only one test against measurement (Sakano et al., arXiv:1205.3005)."}, "notes": ["The bands, and so the gap, were made self-consistent with spin–orbit coupling, with no atom moved.", "The crystal has an inversion, which with time reversal keeps every level twofold, so no band's spins are split.", "Coordinates of k are in the reciprocal axes of the conventional cell.", "The remaining notes are on the crystal's structure and ground state.", "The gap in r²SCAN is typically 20 to 30% too narrow, by our tests."], "structure": {"cell": {"a": 5.473, "b": 9.137, "c": 3.653}, "sites": [["Ga", "4g", 0.079, 0.1258, 0], ["S", "4g", 0.1691, 0.6664, 0]], "relaxed_in": "r²SCAN", "starting_structure": "a calculated one from the Alexandria database"}, "values": {"r²SCAN_gap_without_the_coupling_eV": 2.14, "r²SCAN_gap_with_the_coupling_eV": 2.13, "valence_top_at": "near k = (0, 0.25, 0)", "conduction_bottom_at": "near k = (0.32, 0.15, 0.5)", "valence_spin_splitting_meV": 0, "valence_spin_splitting_coefficient_α_eV_Å": 0, "conduction_spin_splitting_meV": 0, "conduction_spin_splitting_coefficient_α_eV_Å": 0}, "measured": ["Measured on GaS (phase not stated): band gap 2.5 eV (indirect, bulk).", "Measured on GaS (P63/mmc): band gap 2.5 eV.", "Measured on GaS (β): band gap 2.5 eV (indirect)."], "ground_state": {"method": "r²SCAN", "program": "dft", "energy_above_hull_meV_per_atom": 66, "magnetic_order": "none"}, "notes_on_the_results": {"notes": ["Without the coupling, neither edge is a threefold level that lies clear of the other bands, so no split-off energy is given.", "The remaining notes are on the crystal's structure and ground state.", "The crystal lies 66 meV per atom above another structure of this formula, a measured one (COD 9008966) in space group P6_3/mmc."]}, "run_times": {"this_property": ["r²SCAN+SOC single point with band energies (8 atoms, 60 k-points, with a search for the band edges over many further k-points): 7 s on 16 vCPUs (AMD EPYC)."]}}